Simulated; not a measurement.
{"formula": "Mg2Au4ZnSn", "space_group": "R-3m", "property": "Mössbauer parameters", "of": {"nucleus": "119Sn"}, "method": {"name": "r²SCAN", "program": "dft", "known_error": "In our tests its isomer shifts missed 27 measured ones by 0.12 mm/s on average, and its splittings were typically a quarter off, and too large for tin(II)."}, "notes": ["The parameters are for atoms at rest. Velocities are for the γ ray of 23.87 keV. The splitting has the sign of eQVzz, for the excited level's tabulated quadrupole moment Q of −132 mb (Stone, IAEA, INDC(NDS)-0833, 2021).", "The isomer shift is against CaSnO₃ or SnO₂, from the density at the nucleus by a straight line that is fitted to the measured shifts of 27 sites. How well it ranks similar crystals hasn't been tested.", "Spin–orbit coupling is left out, which can move the gradients at and beside Au and Sn. In our tests it moved some heavy elements' by next to nothing, and Bi's in Bi₂Se₃ by over half."], "structure": {"cell": {"a": 4.615, "c": 23.376}, "sites": [["Mg", "6c", 0, 0, 0.2513], ["Au", "6c", 0, 0, 0.1155], ["Au", "6c", 0, 0, 0.3678], ["Zn", "3a", 0, 0, 0], ["Sn", "3b", 0, 0, 0.5]], "relaxed_in": "r²SCAN", "starting_structure": "a calculated one from the Alexandria database"}, "values": {"sites": {"Sn": {"isomer_shift_mm_per_s": 2.15, "quadrupole_splitting_mm_per_s": -0.43, "Vzz_1e21_V_per_m2": 5.2, "asymmetry": 0, "Vzz_axis": "along c (towards a neighbouring Au)"}}}, "ground_state": {"method": "r²SCAN", "program": "dft", "energy_above_hull_meV_per_atom": 61, "magnetic_order": "none"}, "notes_on_the_results": {"notes": ["At Sn, a coarser mesh of k-points changes the quadrupole splitting by 0.02 mm/s.", "By Löwdin's projections, Sn's valence shell holds 1.75 s and 3.43 p electrons, of which the p orbital along the axis of Vzz holds 1.12 electrons, and the two across it 1.16 each on average. These counts move charge from anions to cations, so they compare only between sites with like neighbours, and to about 0.03 electron. In our tests an imbalance of under 0.2 electron followed the gradient poorly. In a few test crystals an s electron was worth about +3.6 mm/s of shift, and a p electron −0.4."]}, "run_times": {"this_property": ["r²SCAN single point with electric field gradients (8 atoms, 2,916 k-points): 15 s on 16 vCPUs (AMD EPYC).", "r²SCAN single point with electric field gradients (8 atoms, 1,372 k-points): 22 s on 4 vCPUs (AMD EPYC).", "r²SCAN single point (8 atoms, 784 k-points): 26 s on 4 vCPUs (AMD EPYC).", "Together these used 7.2 vCPU-minutes."]}}